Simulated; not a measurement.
{"formula": "WNi2Pt", "space_group": "Pnma", "property": "relaxed structure and formation energy", "method": {"name": "r²SCAN", "program": "dft", "known_error": "On alloys and other crystals with few anions or none in our tests, it missed measured formation enthalpies by 0.05 eV per atom and volumes by 1.5% on average. Its competing phases and elements may have used any of our builds. Put on one zero, their energies agreed within 0.13 meV per atom in nine of ten, but about one magnetic run in fifty ended in another state."}, "notes": ["A learned potential took the relaxation's first steps, and DFT finished it. No distortion of lower symmetry was looked for, except any that an order of spins or orbitals brings, so the crystal may be unstable against one.", "The values with spin–orbit coupling rest on a further run, with no atom moved. All the others leave it out.", "The hull is built from a list of measured and predicted phases of these elements, in the same method. Most of those were relaxed by a learned potential and then loosely by DFT, which in a few left the potential's cell as it was.", "In our tests the cohesive energies of 22 transition metals missed by 0.4 eV per atom on average, and a compound carries its elements' errors in proportion.", "The states at the Fermi level are averaged over about 0.1 eV.", "A label such as Ni1 counts that element's sites, in the structure's order.", "The formation energy is relative to bcc W, ferromagnetic fcc Ni and fcc Pt.", "Our list of phases has no other structure of this formula, so none was compared."], "structure": {"cell": {"a": 9.242, "b": 4.312, "c": 5.161}, "sites": [["W", "4c", 0.0745, 0.25, 0.2347], ["Ni", "4c", 0.0769, 0.25, 0.7545], ["Ni", "4c", 0.3345, 0.25, 0.4985], ["Pt", "4c", 0.3298, 0.25, 0.9957]], "relaxed_in": "r²SCAN", "before_relaxation": {"source": "a guess, made by putting other elements into another crystal's structure, and relaxing or resizing it with learned potentials", "space_group": "Pnma", "cell": {"a": 9.256, "b": 4.304, "c": 5.19}, "sites": [["W", "4c", 0.0738, 0.25, 0.2341], ["Ni", "4c", 0.0772, 0.25, 0.7531], ["Ni", "4c", 0.3343, 0.25, 0.496], ["Pt", "4c", 0.33, 0.25, 0.9929]]}}, "values": {"formation_energy_eV_per_atom": -0.197, "energy_above_hull_meV_per_atom": 0, "cohesive_energy_eV_per_atom": 5.94, "band_gap_eV": 0.0, "states_at_fermi_level_per_eV_per_atom": 0.59, "unenhanced_sommerfeld_coefficient_mJ_per_K2_per_mol_of_atoms": 1.39, "density_g_per_cm3": 16.03, "volume_Å3_per_atom": 12.85, "magnetic_order": "none", "formation_energy_with_spin_orbit_eV_per_atom": -0.191, "band_gap_with_spin_orbit_eV": 0.0, "states_at_fermi_level_with_spin_orbit_per_eV_per_atom": 0.57, "dimensions_of_bonding": 3, "is_polar": false, "nearest_neighbours_Å": {"W–Ni": 2.48, "Ni–Pt": 2.57}, "neighbours": {"W": "8 Ni at 2.48 to 2.76 Å and 4 Pt (2 at 2.66 and 2 at 2.69 Å) [anticuboctahedron]", "Ni1": "4 W (1 at 2.48, 2 at 2.57 and 1 at 2.68 Å), 4 Ni (1 at 2.58, 2 at 2.63 and 1 at 2.72 Å) and 4 Pt (1 at 2.62, 1 at 2.65 and 2 at 2.68 Å) [anticuboctahedron]", "Ni2": "4 W (1 at 2.52, 2 at 2.62 and 1 at 2.76 Å), 4 Pt (1 at 2.57, 1 at 2.60 and 2 at 2.64 Å) and 4 Ni (1 at 2.58, 2 at 2.63 and 1 at 2.72 Å) [anticuboctahedron]", "Pt": "8 Ni at 2.57 to 2.68 Å and 4 W (2 at 2.66 and 2 at 2.69 Å) [anticuboctahedron]"}, "shortest_distances_of_other_pairs_Å": {"W–W": 3.52, "Pt–Pt": 3.67}, "lowest_mixture_of_other_formulas": [{"formula": "WNi3", "space_group": "Pmmn", "share_of_atoms": 0.5, "formation_energy_eV_per_atom": -0.068, "structure_is_by_analogy": true}, {"formula": "W2Ni3Pt4", "space_group": "C2/m", "share_of_atoms": 0.375, "formation_energy_eV_per_atom": -0.249, "structure_is_from": "Alexandria"}, {"formula": "WPt2", "space_group": "Immm", "share_of_atoms": 0.125, "formation_energy_eV_per_atom": -0.348, "structure_is_from": "the Materials Project"}], "energy_above_that_mixture_meV_per_atom": -26}, "notes_on_the_results": {"notes": ["The relaxed crystal is itself among the listed phases, one built by analogy with a form of WNi₂Ir.", "No lower state came from starting with parallel or opposed spins."]}, "run_times": {"relaxation_and_ground_state": ["The learned potential PET-OMat, first guess at the structure, which DFT may not use (16 atoms): 10 s on 4 vCPUs (Intel Xeon).", "r²SCAN single point, 2 runs (16 atoms): 17 s (168 k-points, light settings) and 20 s (48 k-points, spin-polarised) on 4 vCPUs (AMD EPYC).", "r²SCAN single point, 10 runs (16 atoms): from 12 s to 18 s (both of those: 168 k-points, spin-polarised, light settings) on 16 vCPUs, summing to 2.5 min.", "r²SCAN relaxation (16 atoms, 180 k-points, 5 steps): 13 s on 16 vCPUs (AMD EPYC).", "r²SCAN single point with band energies (16 atoms, 252 k-points, bands at 210 k-points): 20 s on 16 vCPUs (AMD EPYC).", "r²SCAN single point with density of states (16 atoms, 108 k-points, 864-point k-mesh for the density of states): 17 s on 16 vCPUs (AMD EPYC).", "r²SCAN+SOC single point with density of states (16 atoms, 108 k-points, 864-point k-mesh for the density of states): 55 s on 16 vCPUs (AMD EPYC).", "Together these used 72 vCPU-minutes."]}}